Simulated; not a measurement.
{"formula": "K2Au2PaTe4", "space_group": "C2/m", "property": "Bader charges", "method": {"name": "r²SCAN+rVV10, with Bader's analysis of the density", "program": "our DFT code", "known_error": "In our tests on over 100 crystals, our DFT code's and VASP's mean charges of an element differed by 0.01 e in the median, and by about 0.3 e at most, in perchlorates, where our DFT code's match a calculation with all the electrons."}, "notes": ["Sites are numbered by element in the order of the structure's list, and are given only where an element's atoms differ by 0.05 e or more.", "A Bader charge is not an oxidation state: in a salt it's usually smaller, and in an alloy it also counts how the atoms share the space.", "Our own script averages the atoms' charges, and gives any maximum of the density on a bond between two like atoms of a non-metal or metalloid to those atoms.", "The values leave out spin–orbit coupling.", "The remaining notes are on the crystal's structure and ground state.", "Few compounds of Pa have been made, so a missing competing phase is likelier than usual.", "A partly filled 5f shell has several states in r²SCAN, and a calculation can end in one that is up to 0.1 eV per atom above the lowest, with another gap and another ranking of the magnetic orders.", "With moments on an open 5f shell, the gap in r²SCAN+rVV10 was typically one to two thirds of HSE06's in our tests, both without spin–orbit coupling, which may narrow them.", "With spin–orbit coupling a gap in r²SCAN+rVV10 is usually too narrow, so it needn't be nearer the real one than the gap without.", "r²SCAN+rVV10 can choose the wrong magnetic order, or give one to a crystal that really has none."], "caution": "The crystal's structure or ground state is in some doubt; see the notes after the results.", "values": {"mean_charges_e": {"K": 0.81, "Au": -0.52, "Pa": 1.91, "Te": -0.62}, "charges_of_unlike_sites_e": {"Te1": -0.46, "Te2": -0.78}, "mean_basin_volumes_Å3": {"K": 22.0, "Au": 28.4, "Pa": 22.1, "Te": 42.3}}, "structure": {"cell": {"a": 16.898, "b": 4.553, "c": 8.161, "beta": 111.52}, "sites": [["K", "4i", 0.1383, 0, 0.5757], ["Au", "4i", 0.3659, 0, 0.7674], ["Pa", "2a", 0, 0, 0], ["Te", "4i", 0.2029, 0, 0.1694], ["Te", "4i", 0.4749, 0, 0.2414]], "relaxed_in": "r²SCAN+rVV10", "starting_structure": "a calculated one from the Alexandria database"}, "ground_state": {"method": "r²SCAN+rVV10", "program": "our DFT code", "energy_above_hull_meV_per_atom": 16, "magnetic_order": "antiferromagnetic"}, "notes_on_the_results": {"notes": ["The remaining notes are on the crystal's structure and ground state.", "The ground state's moments on protactinium are the spins alone, without the orbital moments that spin–orbit coupling brings. The real moments on protactinium, and their order, may be quite different, or they may vanish.", "The ground state's band edges weren't searched for again with spin–orbit coupling, so its gap with that may be too wide."]}, "run_times": {"this_property": ["Our DFT code, r²SCAN+rVV10 single point with Bader charges (18 atoms, 64 k-points, spin-polarised): 32 min on 16 vCPUs (Intel Xeon)."]}}